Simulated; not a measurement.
{"formula": "HfZn2", "space_group": "P6_3/mmc", "property": "phonon spectrum", "method": {"name": "harmonic phonons by finite displacements in r²SCAN", "program": "The DFT code for the forces and phonopy 4.13 for the interpolation, with our own scripts for the force constants and sums", "known_error": "In our tests on crystals that r²SCAN makes magnetic metals, the highest optical frequency at Γ, without any longitudinal shift, was typically 4% from the measured one and at worst 19% (12 crystals), but it gave a stable ferromagnet (hcp Co) a large imaginary mode in two programs."}, "notes": ["The force constants are from frozen waves at 4 distinct wavevectors, on a superlattice that is at least 10 Å across. One 10.5 Å across wasn't run, since it might have passed our limits on one calculation's memory, time or number of runs.", "The k-mesh stands for a supercell 41 Å across, and not the 48 or more that we aim at in a metal, to keep within our limits on one calculation's memory and time.", "The electrons are smeared by 0.15 eV, which weakens any anomaly that comes from the Fermi surface.", "The sums over the modes are given whether or not the crystal survives to each temperature, and leave out anharmonicity, thermal expansion, the electrons' part and the spins' part.", "The k-points can move a metal's low modes far: in our tests a denser mesh raised one by half in one metal, and made a large imaginary one real in another.", "The spectrum is that of this magnetic state, and weak moments that the real metal lacks could hide an instability.", "An instability that the Fermi surface causes between the calculated wavevectors could be missed, as could a weak one to a uniform strain.", "The Debye temperature is that of a Debye spectrum with the same mean frequency, and can lie far from the usual one, which rests on the sound waves.", "The dispersion's lines are in the reciprocal axes of the conventional cell, and run from Γ up to the wave that doubles the primitive cell. A point with * is interpolated, which is least sure for the lowest branches, and can make a real mode imaginary.", "The values leave out spin–orbit coupling.", "The remaining notes are on the crystal's structure and ground state.", "r²SCAN can give a metal moments that are too large, or that the real one lacks, and can choose the wrong order."], "structure": {"cell": {"a": 5.163, "c": 16.761}, "sites": [["Hf", "4e", 0, 0, 0.0921], ["Hf", "4f", "1/3", "2/3", 0.1562], ["Zn", "4f", "1/3", "2/3", 0.627], ["Zn", "6g", 0.5, 0, 0], ["Zn", "6h", 0.8384, 0.6768, 0.25]], "relaxed_in": "r²SCAN", "starting_structure": "a calculated one from the Materials Project"}, "values": {"has_imaginary_modes": false, "highest_frequency_cm-1": 273, "optical_frequencies_at_gamma_cm-1": [50, 50, 51, 51, 83, 84, 84, 85, 95, 95, 104, 108, 108, 108, 108, 112, 112, 113, 114, 114, 114, 116, 116, 117, 117, 118, 118, 120, 123, 123, 128, 128, 128, 132, 132, 132, 133, 133, 136, 136, 137, 141, 145, 145, 148, 148, 161, 161, 163, 171, 171, 174, 174, 179, 195, 195, 197, 200, 200, 200, 200, 204, 204, 215, 216, 256, 265, 266, 273], "frequencies_at_zone_boundary_cm-1": {"A": [26, 26, 26, 26, 45, 45, 71, 71, 71, 71, 103, 103, 103, 103, 103, 103, 108, 108, 114, 114, 114, 114, 114, 114, 115, 115, 118, 118, 118, 118, 122, 122, 125, 125, 125, 125, 134, 134, 134, 134, 134, 134, 138, 138, 138, 138, 151, 151, 156, 156, 156, 156, 173, 173, 173, 173, 190, 190, 197, 197, 197, 197, 203, 203, 203, 203, 216, 216, 259, 259, 271, 271], "M": [81, 82, 83, 86, 87, 88, 93, 95, 96, 97, 97, 101, 102, 105, 105, 105, 106, 106, 108, 108, 110, 110, 111, 111, 113, 114, 116, 117, 118, 118, 119, 120, 120, 122, 122, 125, 135, 136, 136, 138, 141, 149, 152, 152, 152, 154, 155, 158, 161, 163, 163, 164, 165, 167, 167, 172, 173, 175, 179, 181, 184, 186, 187, 187, 206, 206, 219, 223, 232, 243, 243, 249], "L": [83, 83, 83, 83, 89, 89, 91, 91, 98, 98, 100, 100, 104, 104, 104, 104, 106, 106, 108, 108, 111, 111, 112, 112, 113, 113, 115, 115, 117, 117, 119, 119, 124, 124, 126, 126, 131, 131, 139, 139, 145, 145, 152, 152, 154, 154, 154, 154, 163, 163, 164, 164, 166, 166, 173, 173, 174, 174, 177, 177, 185, 185, 187, 187, 206, 206, 220, 220, 237, 237, 247, 247]}, "dispersion_cm-1": {"(ζ, 0, 0)": {"ζ = 0": [0, 0, 0, 50, 50, 51, 51, 83, 84, 84, 85, 95, 95, 104, 108, 108, 108, 108, 112, 112, 113, 114, 114, 114, 116, 116, 117, 117, 118, 118, 120, 123, 123, 128, 128, 128, 132, 132, 132, 133, 133, 136, 136, 137, 141, 145, 145, 148, 148, 161, 161, 163, 171, 171, 174, 174, 179, 195, 195, 197, 200, 200, 200, 200, 204, 204, 215, 216, 256, 265, 266, 273], "ζ = 1/4*": [47, 49, 67, 67, 68, 71, 79, 89, 91, 99, 99, 100, 101, 103, 108, 108, 109, 110, 111, 111, 111, 112, 113, 113, 114, 114, 115, 117, 117, 119, 120, 121, 121, 122, 123, 124, 129, 130, 131, 131, 135, 139, 140, 141, 144, 145, 151, 151, 152, 162, 162, 163, 169, 174, 175, 177, 179, 185, 189, 190, 193, 194, 196, 198, 203, 206, 211, 218, 245, 255, 255, 262], "ζ = 1/2": [81, 82, 83, 86, 87, 88, 93, 95, 96, 97, 97, 101, 102, 105, 105, 105, 106, 106, 108, 108, 110, 110, 111, 111, 113, 114, 116, 117, 118, 118, 119, 120, 120, 122, 122, 125, 135, 136, 136, 138, 141, 149, 152, 152, 152, 154, 155, 158, 161, 163, 163, 164, 165, 167, 167, 172, 173, 175, 179, 181, 184, 186, 187, 187, 206, 206, 219, 223, 232, 243, 243, 249]}, "(ζ, ζ, 0)": {"ζ = 0": [0, 0, 0, 50, 50, 51, 51, 83, 84, 84, 85, 95, 95, 104, 108, 108, 108, 108, 112, 112, 113, 114, 114, 114, 116, 116, 117, 117, 118, 118, 120, 123, 123, 128, 128, 128, 132, 132, 132, 133, 133, 136, 136, 137, 141, 145, 145, 148, 148, 161, 161, 163, 171, 171, 174, 174, 179, 195, 195, 197, 200, 200, 200, 200, 204, 204, 215, 216, 256, 265, 266, 273], "ζ = 1/3*": [88, 88, 89, 89, 93, 93, 96, 98, 98, 99, 99, 99, 102, 102, 104, 104, 104, 105, 109, 109, 110, 110, 111, 111, 112, 112, 117, 117, 117, 119, 122, 123, 123, 123, 126, 127, 127, 130, 139, 140, 140, 141, 141, 149, 149, 149, 157, 158, 158, 164, 164, 172, 172, 172, 173, 173, 175, 175, 175, 175, 180, 189, 194, 194, 204, 204, 228, 229, 232, 232, 235, 235], "ζ = 1/2": [81, 82, 83, 86, 87, 88, 93, 95, 96, 97, 97, 101, 102, 105, 105, 105, 106, 106, 108, 108, 110, 110, 111, 111, 113, 114, 116, 117, 118, 118, 119, 120, 120, 122, 122, 125, 135, 136, 136, 138, 141, 149, 152, 152, 152, 154, 155, 158, 161, 163, 163, 164, 165, 167, 167, 172, 173, 175, 179, 181, 184, 186, 187, 187, 206, 206, 219, 223, 232, 243, 243, 249]}, "(0, 0, ζ)": {"ζ = 0": [0, 0, 0, 50, 50, 51, 51, 83, 84, 84, 85, 95, 95, 104, 108, 108, 108, 108, 112, 112, 113, 114, 114, 114, 116, 116, 117, 117, 118, 118, 120, 123, 123, 128, 128, 128, 132, 132, 132, 133, 133, 136, 136, 137, 141, 145, 145, 148, 148, 161, 161, 163, 171, 171, 174, 174, 179, 195, 195, 197, 200, 200, 200, 200, 204, 204, 215, 216, 256, 265, 266, 273], "ζ = 1/4*": [13, 13, 23, 38, 38, 61, 61, 66, 79, 79, 98, 98, 98, 104, 107, 107, 108, 108, 112, 112, 112, 114, 114, 116, 116, 117, 117, 117, 118, 118, 119, 124, 124, 126, 127, 127, 133, 133, 133, 134, 134, 135, 136, 136, 141, 141, 144, 151, 151, 158, 160, 160, 171, 171, 174, 174, 183, 195, 196, 196, 199, 199, 202, 202, 203, 203, 215, 216, 257, 262, 268, 272], "ζ = 1/2": [26, 26, 26, 26, 45, 45, 71, 71, 71, 71, 103, 103, 103, 103, 103, 103, 108, 108, 114, 114, 114, 114, 114, 114, 115, 115, 118, 118, 118, 118, 122, 122, 125, 125, 125, 125, 134, 134, 134, 134, 134, 134, 138, 138, 138, 138, 151, 151, 156, 156, 156, 156, 173, 173, 173, 173, 190, 190, 197, 197, 197, 197, 203, 203, 203, 203, 216, 216, 259, 259, 271, 271]}}, "density_of_states": {"bin_width_cm-1": 20, "percent_of_modes": [0, 0, 1, 4, 9, 29, 14, 11, 12, 8, 5, 2, 3, 1]}, "mean_frequency_cm-1": 140, "mean_frequency_by_element_cm-1": {"Hf": 107, "Zn": 157}, "debye_temperature_of_the_mean_frequency_K": 269, "widest_gap_cm-1": 0, "zero_point_energy_meV_per_atom": 26.1, "vibrational_free_energy_meV_per_atom": {"50 K": 26, "100 K": 21, "200 K": 0, "298 K": -33, "600 K": -177, "1000 K": -428}, "vibrational_entropy_J_per_K_mol_atoms": {"50 K": 3.6, "100 K": 12.9, "200 K": 27.2, "298 K": 36.6, "600 K": 53.6, "1000 K": 66.3}, "isochoric_heat_capacity_J_per_K_mol_atoms": {"50 K": 8.6, "100 K": 17.9, "200 K": 22.8, "298 K": 23.9, "600 K": 24.7, "1000 K": 24.9}, "isochoric_specific_heat_at_298_K_J_per_g_K": 0.232, "mean_on_site_force_constant_N_per_m": {"Hf": 127, "Zn": 103}, "rms_displacement_along_one_axis_at_298_K_Å": {"Hf": 0.068, "Zn": 0.08}, "rms_displacement_along_one_axis_at_0_K_Å": {"Hf": 0.031, "Zn": 0.043}, "rms_displacement_by_axis_at_298_K_Å": {"Hf": {"c": 0.067, "perpendicular to c": 0.068}, "Zn": {"c": 0.08, "perpendicular to c": 0.08}}}, "measured": ["Measured on HfZn2 (cubic Laves phase, MgCu2 type, Fd-3m): Debye temperature 289 K (polycrystal, calorimetric, at 0 K, zero field)."], "ground_state": {"method": "r²SCAN", "program": "dft", "energy_above_hull_meV_per_atom": 0, "magnetic_order": "ferromagnetic"}, "notes_on_the_results": {"notes": ["The zone's boundary is listed only where a wave doubles the cell. The softest mode there has 59% of its kinetic energy on Hf and 41% on Zn, and moves the atoms mostly perpendicular to c.", "The spectrum has no gap wider than 6 cm⁻¹.", "The forces are those of its calculated ferromagnetic order at 0 K."]}, "run_times": {"this_property": ["r²SCAN single point, 41 runs (spin-polarised): from 58 s (24 atoms, 256 k-points) to 27 min (48 atoms, 128 k-points) on 16 vCPUs (Intel Xeon), summing to 10 h.", "phonopy, phonon spectrum and thermal properties from given force constants (24 atoms): 2 s on 4 vCPUs (Intel Xeon).", "phonopy, phonon density of states from given force constants (24 atoms): 2 s on 4 vCPUs (AMD EPYC).", "phonopy, phonon dispersion from given force constants (24 atoms): 2 s on 4 vCPUs (AMD EPYC).", "Together these used 162 vCPU-hours."]}}